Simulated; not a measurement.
{"formula": "MgRh2In2", "space_group": "Imma", "property": "Bader charges", "method": {"name": "r²SCAN, with Bader's analysis of the density", "program": "our DFT code", "known_error": "In our tests on over 100 crystals, our DFT code's and VASP's mean charges of an element differed by 0.01 e in the median, and by about 0.3 e at most, in perchlorates, where our DFT code's match a calculation with all the electrons."}, "notes": ["A Bader charge is not an oxidation state: in a salt it's usually smaller, and in an alloy it also counts how the atoms share the space.", "Our own script averages the atoms' charges, and gives any maximum of the density on a bond between two like atoms of a non-metal or metalloid to those atoms.", "Electrons between the atoms, as in an electride, count as an atom's unless the density has a maximum there."], "values": {"mean_charges_e": {"Mg": 1.57, "Rh": -1.19, "In": 0.41}, "mean_basin_volumes_Å3": {"Mg": 6.1, "Rh": 22.9, "In": 21.0}}, "structure": {"cell": {"a": 4.529, "b": 6.072, "c": 13.656}, "sites": [["Mg", "4e", 0, 0.25, 0.1728], ["Rh", "8h", 0, 0.0022, 0.663], ["In", "4e", 0, 0.25, 0.4974], ["In", "4e", 0, 0.25, 0.835]], "relaxed_in": "r²SCAN", "starting_structure": "a calculated one from the Alexandria database"}, "ground_state": {"method": "r²SCAN", "program": "our DFT code", "energy_above_hull_meV_per_atom": 11, "magnetic_order": "none"}, "run_times": {"this_property": ["Our DFT code, r²SCAN single point with Bader charges (10 atoms, 480 k-points): 31 s on 4 vCPUs (AMD EPYC)."]}}